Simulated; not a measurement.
{"formula": "Sc2MgHfN", "space_group": "P4/mmm", "property": "plasma frequency and Fermi velocity", "method": {"name": "r²SCAN", "program": "The DFT code and BoltzTraP2 26.3.1", "known_error": "In our tests on 28 metals, its plasma frequencies missed the measured ones by 13% in the median and were mostly too high, most of all in the magnets Fe and FeSn, at 1.7 and 2.6 times the measured."}, "notes": ["BoltzTraP2 interpolated the bands from 224 irreducible k-points. The sums over the Fermi surface are at 300 K, without spin–orbit coupling. The plasma frequency is Drude's, unscreened. All electrons are taken to have one mean free path λ, which isn't calculated. Correlations that make electrons heavier are left out."], "values": {"plasma_frequency_eV": 3.15, "rms_fermi_velocity_1e5_m_per_s": 4.14, "resistivity_times_mean_free_path_1e-16_ohm_m2": 20.6, "lowest_plasma_frequency_eV": 2.95, "highest_plasma_frequency_eV": 3.51, "resistivity_times_mean_free_path_along_best_axis_1e-16_ohm_m2": 16.4, "resistivity_times_mean_free_path_along_worst_axis_1e-16_ohm_m2": 23.6}, "structure": {"cell": {"a": 4.494, "c": 4.455}, "sites": [["Sc", "2e", 0, 0.5, 0.5], ["Mg", "1a", 0, 0, 0], ["Hf", "1c", 0.5, 0.5, 0], ["N", "1d", 0.5, 0.5, 0.5]], "relaxed_in": "r²SCAN", "starting_structure": "a calculated one from the Alexandria database"}, "ground_state": {"method": "r²SCAN", "program": "dft", "energy_above_hull_meV_per_atom": 55, "magnetic_order": "none"}, "notes_on_the_results": {"notes": ["The plasma frequency is 2.95 eV in the ab plane and 3.51 along c, with a root mean square of 3.15. On their own k-mesh, these sums have 0.40 states per eV and atom at the Fermi level.", "The resistivity times λ is 23.6 × 10⁻¹⁶ Ω m² in the ab plane and 16.4 along c, with a harmonic mean of 20.6."]}, "run_times": {"this_property": ["r²SCAN single point with band energies, 3 runs (5 atoms, 490 k-points): from 13 s (bands at 100 k-points) to 17 s (bands at 320 k-points) on 4 vCPUs (AMD EPYC), summing to 45 s.", "BoltzTraP2, band interpolation and Boltzmann transport, 2 runs (5 atoms, 5 bands): 3 s (100 irreducible k-points) and 3 s (224 irreducible k-points) on 4 vCPUs (Intel Xeon).", "Together these used 3.4 vCPU-minutes."]}}